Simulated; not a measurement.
{"molecule": "W(CO)4(NCMe)", "what": "How (acetonitrile)tetracarbonyltungsten ionises, takes up an electron and breaks into ions, in the gas", "formula": "C6H3NO4W", "ligands": {"CO": "carbonyl", "NCMe": "acetonitrile"}, "about": "Each species is calculated as one molecule in vacuum, in its lowest form found. Molecules are chosen to fill series, and some have never been made.", "note": "W(CO)4(NCMe) has 1 further W–C contact at a bonding distance (2.12 Å).", "series": ["The ions of M(CO)4(NCMe), in the gas", "The ions of W(CO)4L (L neutral), in the gas", "Ions by the loss of CO from M(CO)4(NCMe), in the gas", "Ions by the loss of CO from W(CO)4L (L neutral), in the gas", "Ions by the loss of NCMe from M(CO)4(NCMe), in the gas", "Ions by the loss of L from W(CO)4L (L neutral), in the gas"], "method": {"program": "PySCF 2.15.1, with density fitting. Our own code converges most of its orbitals, by direct minimisation, moves the atoms, and does some of its sums in a faster order.", "structures": "Relaxed in ωB97X-D3(BJ) and def2-TZVP (def2-SVP on C and H past 12 atoms), with core potentials beyond Kr, and with diffuse s and p functions for an anion. Differences of its forces gave the harmonic vibrations. Hirshfeld's charges and spins rest on spherical, spin-restricted Hartree–Fock atoms in their ground configurations, with fractional fillings.", "search": "A neutral's shapes, conformers and spins were searched with the learned potential OrbMol-v2, and then with DFT. Each ion was relaxed in its likely spins, first in def2-SVP, from the neutral's structure, from forms that the potential proposed and, with up to 8 atoms, from stretched and bent ones. It's the lowest form that any start reached, even if its bonds changed. Other isomers weren't searched for, and may lie lower. Anions were also given a start with an acetonitrile bound side-on. For W(CO)4(NCMe) and W(CO)3(NCMe) the neutral was also given a start with its acetonitrile side-on, and the ions started from an earlier search's forms too. For W(CO)4(NCMe), a low form with other bonds that the search had passed over was then tried in ωB97M-V. DFT then also relaxed W(CO)4(NCMe)⁻ and W(CO)3(NCMe)⁻ from the potential's forms with an acetonitrile split into CH3 and CN on the metal. DFT then also relaxed W(CO)4(NCMe)⁻ from the potential's forms with CN on the metal, and the acetonitrile's CH3 on a CO. No neutral had such a start, so an affinity to one of those forms includes the energy of its change of bonds. Whatever its spin, such a further form is given only if, with the shared terms, it's over 0.05 eV below the first in ωB97M-V, and below it in another functional too.", "energies": "Differences of single points on those structures, with all electrons and scalar relativity (X2C), in x2c-TZVPPall with diffuse s, p and d functions (on H, x2c-TZVPall with a diffuse s). Each electronic state is the lowest found in ωB97X-D3(BJ), and the other methods start from it. Open shells are unrestricted, and so is a singlet where that was found to lower it. The main method is ωB97M-V, whose VV10 term is added after convergence, and B2GP-PLYP is a double hybrid. Each species has the spin that is lowest in ωB97M-V, unless all three other functionals put another lower. PBE0, and r²SCAN more so, tend to spread a hole or an extra electron too widely, which makes such ions too stable. An anion counts only if it holds its electron, in ωB97M-V and at its own structure, since the energy of one that doesn't depends on the basis.", "shared_terms": "Every method's value includes the same spin–orbit shift, from two-component X2C with Boettger's screening, in a split-valence basis, with 30% exact and 70% non-collinear Slater exchange, whose spin part is scaled where a transition metal's spin would otherwise change. In tests that scaling itself lowered a state by up to 0.14 eV (2% of an ionisation energy), and which states had it isn't recorded. The shift can also miss much of a degenerate level's lowering, which matters most in small radicals of heavy metals. Adiabatic values and thresholds are for 0 K, with the same unscaled zero-point energies. Vertical ones have none. An affinity is positive where the anion lies below the neutral.", "neutrals_whose_search_was_refined_in_PBE0-D3(BJ)_in_dft": ["W(CO)4(NCMe)", "CO", "W(CO)4", "MeCN"]}, "checks_against_measurements": ["On 24 measured vertical ionisation energies of transition metals' compounds (d⁰ and d¹⁰ halides and oxides, metallocenes and two carbonyls), ωB97M-V is off by a mean of 0.22 eV (2.3%), which passes the limit of 5% that was set beforehand, as do its trends. It had no case like this one, so this counts as unchecked.", "On 23 measured adiabatic ionisation energies of transition metals' compounds (small oxides, carbonyls, Cp compounds and three monofluorides), ωB97M-V is off by a mean of 0.22 eV (2.9%), which passes the limit of 5% that was set beforehand, as do its trends. It had no case like this one, so this counts as unchecked.", "On 36 measured adiabatic electron affinities of transition metals' compounds (mostly oxides and carbonyls, with only two halides), ωB97M-V is off by a mean of 0.20 eV (9.8%), which passes the limit of 12% that was set beforehand, as do its trends. It had no case like this one, so this counts as unchecked.", "On 14 measured vertical detachment energies (two thirds of them of metal halides' closed-shell anions), ωB97M-V is off by a mean of 0.13 eV (2.7%), but that is too few to judge. It gave no value for 1 more. Its mean signed error is -2.0%, and its largest is 0.22 eV. Its differences between related molecules are 17% off, and 5 of the 5 that are clearly not zero have the right sign. The other methods' mean errors are PBE0-D3(BJ) 11.1% on 14, r²SCAN-D4 15.0% on 14, B2GP-PLYP-D3(BJ) 5.4% on 14, CCSD(T) 1.2% on 14.", "On 16 measured thresholds of dissociative ionisation (of halomethanes, three hydrides and three carbonyls), ωB97M-V is off by a mean of 0.25 eV (2.1%), which passes the limit of 3% that was set beforehand, as do its trends. It had no case like this one, so this counts as unchecked.", "Vertical affinities and the other thresholds have no check of their own."], "check_of_the_search": "120 of these molecules, of up to 25 atoms, were drawn at random and calculated again from other starts, with twice the search. Of 63 main-group ones, 59 kept their ionisation energies and adiabatic affinity within 0.05 eV (about 0.5% of an ionisation energy), and in 1 a value changed by over 0.2 eV or only one search found the ion. Of 57 with a transition metal, 54 kept their ionisation energies and adiabatic affinity within 0.05 eV (about 0.5% of an ionisation energy), and in none a value changed by over 0.2 eV or only one search found the ion.", "check_in_a_second_code": "Psi4 1.11 repeated ωB97M-V's single points for 56 small molecules drawn at random, from its own first guess and with no search for the electronic state. Of 99 adiabatic ionisation energies and affinities, 88 agree within 0.02 eV (about 0.2% of an ionisation energy, or 1% of an affinity), and 9 differ by over 0.1 eV. In 8 of those Psi4's total energies are the higher, as they would be if it stopped in a higher state. The median difference is 0.3 meV. ", "doubts": ["Some of these results are doubtful; see the notes after them."], "ionisation": {"vertical_ionisation_energy": {"eV": {"ωB97M-V": 7.74, "PBE0-D3(BJ)": 7.94, "r²SCAN-D4": 7.98, "B2GP-PLYP-D3(BJ)": 7.98}, "agreement": "They agree on its sign, and span 0.24 eV (3% of ωB97M-V's).", "of_which_eV": {"spin–orbit": -0.02}}, "adiabatic_ionisation_energy": {"eV": {"ωB97M-V": 6.93, "PBE0-D3(BJ)": 7.22, "r²SCAN-D4": 7.35, "B2GP-PLYP-D3(BJ)": 7.24}, "agreement": "They agree on its sign, and span 0.42 eV (6% of ωB97M-V's).", "of_which_eV": {"zero-point": -0.02, "spin–orbit": -0.04}}, "the_ion's_relaxation_from_the_neutral's_structure_in_ωB97M-V_eV": -0.77, "the_orbital_that_is_emptied_in_ωB97M-V": {"percent_on": {"W 5d": 51, "O 2p": 21, "C 2p": 19}, "rms_radius_Å": 1.9, "without_that_electron_it_is_a": "doublet"}}, "attachment": {"vertical_electron_affinity": {"eV": {"ωB97M-V": 0.79, "PBE0-D3(BJ)": 0.95, "r²SCAN-D4": 1.0, "B2GP-PLYP-D3(BJ)": 0.79}, "agreement": "They agree on its sign, and span 0.21 eV (27% of ωB97M-V's).", "of_which_eV": {"spin–orbit": 0.0}}, "adiabatic_electron_affinity": {"the_ion_is": "rearranged", "eV": {"ωB97M-V": 2.08, "PBE0-D3(BJ)": 1.83, "r²SCAN-D4": 1.9, "B2GP-PLYP-D3(BJ)": 1.95}, "agreement": "They agree on its sign, and span 0.25 eV (12% of ωB97M-V's).", "of_which_eV": {"zero-point": 0.14, "spin–orbit": 0.0}}, "anion's_vertical_detachment_energy": {"the_ion_is": "rearranged", "eV": {"ωB97M-V": 3.64, "PBE0-D3(BJ)": 3.82, "r²SCAN-D4": 3.83, "B2GP-PLYP-D3(BJ)": 3.82}, "agreement": "They agree on its sign, and span 0.19 eV (5% of ωB97M-V's).", "of_which_eV": {"spin–orbit": -0.05}}, "the_ion's_relaxation_from_the_neutral's_structure_in_ωB97M-V_eV": -1.15, "the_extra_electron's_orbital_in_the_relaxed_anion_in_ωB97M-V": {"percent_on": {"W 5d": 53, "C 2p": 22, "O 2p": 13, "N 2p": 6}, "rms_radius_Å": 2.0, "note": "One of the two states is a broken-symmetry singlet, which can make this orbital too local.", "without_that_electron_it_is_a": "singlet"}, "notes": ["W(CO)4(NCMe)⁻ has 1 stretched or broken W–N bond (3.37 Å), 1 stretched or broken C–C bond (3.30 Å) and 1 new W–C contact at a bonding distance (2.28 Å).", "A spectrum is unlikely to show the adiabatic value, since that form is so unlike the neutral, and a barrier may lie between them.", "In ωB97M-V a doublet form of W(CO)4(NCMe)⁻ with no acetonitrile split lies 0.72 eV higher at 0 K, and gives an affinity of 1.36 eV."]}, "breaking": {"a_threshold_is": "The least energy that an electron has to bring, for two parts at rest in their lowest forms. An ion can appear later than that, since no barrier or rate of breaking is calculated, and attachment happens only at the molecule's resonances, which aren't calculated either. A negative threshold means that the step gives out energy. To break a bond into neutrals or an ion pair, an electron usually has to excite the molecule first, which can take several eV more than the energy given. Only the breaks that are listed were calculated, and another, such as one within a ligand or the loss of H2 or HX, may need less.", "breaks": [{"parts": [{"species": "W(CO)3(NCMe)", "name": "(acetonitrile)tricarbonyltungsten", "spins": {"W(CO)3(NCMe)": "singlet", "W(CO)3(NCMe)⁺": "doublet", "W(CO)3(NCMe)⁻": "doublet"}, "in_ωB97M-V_eV": {"adiabatic ionisation energy": 7.08, "adiabatic electron affinity, to W(CO)3(NCMe)⁻ (rearranged)": 2.32}, "notes": ["W(CO)3(NCMe) has 1 further W–C contact at a bonding distance (2.12 Å).", "W(CO)3(NCMe)⁻ has 1 stretched or broken W–N bond (3.38 Å), 1 stretched or broken C–C bond (3.03 Å) and 1 new W–C contact at a bonding distance (2.20 Å).", "In ωB97M-V a doublet form of W(CO)3(NCMe)⁻ with no acetonitrile split lies 0.52 eV higher at 0 K, and gives an affinity of 1.80 eV."]}, {"species": "CO", "name": "carbon monoxide", "spins": {"CO": "singlet", "CO⁺": "doublet"}, "in_ωB97M-V_eV": {"adiabatic ionisation energy": 14.21}, "notes": ["No form of CO⁻ was found that holds its electron and lies less than 1 eV above CO, in ωB97X-D3(BJ) and without zero-point energy."]}], "thresholds": [{"bond dissociation energy at 0 K": "W(CO)4(NCMe) → W(CO)3(NCMe) + CO", "eV": {"ωB97M-V": 1.43, "PBE0-D3(BJ)": 1.57, "r²SCAN-D4": 1.58, "B2GP-PLYP-D3(BJ)": 1.54}, "agreement": "They agree on its sign, and span 0.15 eV (10% of ωB97M-V's).", "of_which_eV": {"zero-point": -0.09, "spin–orbit": -0.01}}, {"dissociative ionisation": "e⁻ + W(CO)4(NCMe) → W(CO)3(NCMe)⁺ + CO + 2 e⁻", "eV": {"ωB97M-V": 8.5, "PBE0-D3(BJ)": 8.99, "r²SCAN-D4": 9.15, "B2GP-PLYP-D3(BJ)": 8.97}, "agreement": "They agree on its sign, and span 0.65 eV (8% of ωB97M-V's).", "of_which_eV": {"zero-point": -0.1, "spin–orbit": -0.05}, "dissociation_energy_of_W(CO)4(NCMe)⁺_into_these_in_ωB97M-V_eV": 1.58}, {"dissociative ionisation": "e⁻ + W(CO)4(NCMe) → W(CO)3(NCMe) + CO⁺ + 2 e⁻", "eV": {"ωB97M-V": 15.64, "PBE0-D3(BJ)": 15.55, "r²SCAN-D4": 15.41, "B2GP-PLYP-D3(BJ)": 15.57}, "agreement": "They agree on its sign, and span 0.23 eV (1% of ωB97M-V's).", "of_which_eV": {"zero-point": -0.08, "spin–orbit": -0.01}, "dissociation_energy_of_W(CO)4(NCMe)⁺_into_these_in_ωB97M-V_eV": 8.72}, {"dissociative attachment": "e⁻ + W(CO)4(NCMe) → W(CO)3(NCMe)⁻ (rearranged) + CO", "eV": {"ωB97M-V": -0.89, "PBE0-D3(BJ)": -0.47, "r²SCAN-D4": -0.5}, "of_which_eV": {"zero-point": -0.23, "spin–orbit": -0.01}, "dissociation_energy_of_W(CO)4(NCMe)⁻_into_these_in_ωB97M-V_eV": 1.19}, {"ion pair": "e⁻ + W(CO)4(NCMe) → W(CO)3(NCMe)⁻ (rearranged) + CO⁺ + e⁻", "eV": {"ωB97M-V": 13.32, "PBE0-D3(BJ)": 13.51, "r²SCAN-D4": 13.33, "B2GP-PLYP-D3(BJ)": 13.39}, "agreement": "They agree on its sign, and span 0.19 eV (1% of ωB97M-V's).", "of_which_eV": {"zero-point": -0.23, "spin–orbit": -0.01}}]}, {"parts": [{"species": "W(CO)4", "name": "tetracarbonyltungsten", "spins": {"W(CO)4": "singlet", "W(CO)4⁺": "doublet", "W(CO)4⁻": "doublet"}, "in_ωB97M-V_eV": {"adiabatic ionisation energy": 7.83, "adiabatic electron affinity": 1.85}}, {"species": "MeCN", "name": "acetonitrile", "spins": {"MeCN": "singlet", "MeCN⁺": "doublet"}, "in_ωB97M-V_eV": {"adiabatic ionisation energy": 11.86}, "notes": ["No form of MeCN⁻ was found that holds its electron and lies less than 1 eV above MeCN, in ωB97X-D3(BJ) and without zero-point energy."]}], "thresholds": [{"bond dissociation energy at 0 K": "W(CO)4(NCMe) → W(CO)4 + MeCN", "eV": {"ωB97M-V": 1.66, "PBE0-D3(BJ)": 1.69, "r²SCAN-D4": 1.71, "B2GP-PLYP-D3(BJ)": 1.66}, "agreement": "They agree on its sign, and span 0.05 eV (3% of ωB97M-V's).", "of_which_eV": {"zero-point": -0.04, "spin–orbit": -0.02}}, {"dissociative ionisation": "e⁻ + W(CO)4(NCMe) → W(CO)4⁺ + MeCN + 2 e⁻", "eV": {"ωB97M-V": 9.5, "PBE0-D3(BJ)": 9.91, "r²SCAN-D4": 10.08, "B2GP-PLYP-D3(BJ)": 9.97}, "agreement": "They agree on its sign, and span 0.58 eV (6% of ωB97M-V's).", "of_which_eV": {"zero-point": -0.06, "spin–orbit": -0.05}, "dissociation_energy_of_W(CO)4(NCMe)⁺_into_these_in_ωB97M-V_eV": 2.57}, {"dissociative ionisation": "e⁻ + W(CO)4(NCMe) → W(CO)4 + MeCN⁺ + 2 e⁻", "eV": {"ωB97M-V": 13.53, "PBE0-D3(BJ)": 13.47, "r²SCAN-D4": 13.39, "B2GP-PLYP-D3(BJ)": 13.73}, "agreement": "They agree on its sign, and span 0.34 eV (3% of ωB97M-V's).", "of_which_eV": {"zero-point": -0.18, "spin–orbit": -0.02}, "dissociation_energy_of_W(CO)4(NCMe)⁺_into_these_in_ωB97M-V_eV": 6.6}, {"dissociative attachment": "e⁻ + W(CO)4(NCMe) → W(CO)4⁻ + MeCN", "eV": {"ωB97M-V": -0.19, "PBE0-D3(BJ)": -0.35, "r²SCAN-D4": -0.44}, "of_which_eV": {"zero-point": -0.07, "spin–orbit": -0.05}, "dissociation_energy_of_W(CO)4(NCMe)⁻_into_these_in_ωB97M-V_eV": 1.89}, {"ion pair": "e⁻ + W(CO)4(NCMe) → W(CO)4⁻ + MeCN⁺ + e⁻", "eV": {"ωB97M-V": 11.67, "PBE0-D3(BJ)": 11.44, "r²SCAN-D4": 11.23, "B2GP-PLYP-D3(BJ)": 11.75}, "agreement": "They agree on its sign, and span 0.52 eV (4% of ωB97M-V's).", "of_which_eV": {"zero-point": -0.21, "spin–orbit": -0.05}}]}], "notes": ["In ωB97M-V the lowest dissociative ionisation here is e⁻ + W(CO)4(NCMe) → W(CO)3(NCMe)⁺ + CO + 2 e⁻, at 8.50 eV. It's the lowest in the other methods too.", "In ωB97M-V the lowest dissociative attachment here is e⁻ + W(CO)4(NCMe) → W(CO)3(NCMe)⁻ (rearranged) + CO, at -0.89 eV. It's the lowest in the other methods too.", "Of the thresholds given, the lowest whose ion keeps its own bonds is e⁻ + W(CO)4(NCMe) → W(CO)4⁻ + MeCN, at -0.19 eV."]}, "structures": [{"species": "W(CO)4(NCMe)", "spin": "singlet", "in_ωB97X-D3(BJ)": {"parts": [{"part": "W", "count": 1, "Hirshfeld_charge_e": 0.16}, {"part": "CO", "count": 1, "distances_Å": {"W–C": 2.107}, "Hirshfeld_charge_e": 0.07}, {"part": "CO", "count": 2, "distances_Å": {"W–C": 1.994}, "Hirshfeld_charge_e": -0.07}, {"part": "CO", "count": 1, "distances_Å": {"W–C": 2.03}, "Hirshfeld_charge_e": -0.02}, {"part": "NCMe", "count": 1, "distances_Å": {"W–N": 2.133}, "Hirshfeld_charge_e": -0.07}], "angles_degrees": {"C–W–C": [85, 95, 164], "C–W–N": [83, 113, 130, 131]}, "zero_point_energy_eV": 2.194, "atoms_Å": "W 0.000 0.000 0.000; C 0.588 1.990 -0.365; O 0.935 3.043 -0.612; C -0.478 -0.022 -1.936; O -0.854 -0.018 -3.023; C -0.274 -2.008 -0.103; O -0.423 -3.142 -0.167; C 1.924 -0.435 -0.284; O 3.045 -0.690 -0.341; C -1.946 -1.336 2.522; C -1.220 -0.324 1.709; N -0.989 0.879 1.673; H -2.695 -1.841 1.894; H -1.240 -2.100 2.876; H -2.441 -0.860 3.380"}}, {"species": "W(CO)4(NCMe)⁺", "spin": "doublet", "⟨S²⟩_in_ωB97M-V": 0.76, "spins_relaxed": ["doublet", "quartet"], "starts_relaxed": {"by the learned potential": 58, "by DFT": 6}, "in_ωB97X-D3(BJ)": {"parts": [{"part": "W", "count": 1, "Hirshfeld_charge_e": 0.34, "Hirshfeld_spin": 0.64}, {"part": "CO", "count": 2, "distances_Å": {"W–C": 2.074}, "Hirshfeld_charge_e": 0.07, "Hirshfeld_spin": 0.0}, {"part": "CO", "count": 1, "distances_Å": {"W–C": 2.054}, "Hirshfeld_charge_e": 0.09, "Hirshfeld_spin": 0.14}, {"part": "CO", "count": 1, "distances_Å": {"W–C": 1.993}, "Hirshfeld_charge_e": 0.08, "Hirshfeld_spin": 0.18}, {"part": "NCMe", "count": 1, "distances_Å": {"W–N": 2.159}, "Hirshfeld_charge_e": 0.35, "Hirshfeld_spin": 0.04}], "angles_degrees": {"C–W–C": [88, 90, 91, 179], "C–W–N": [90, 108, 164]}, "zero_point_energy_eV": 2.171, "atoms_Å": "W 0.000 0.000 0.000; C -1.382 -1.416 -0.621; O -2.125 -2.186 -0.996; C -0.867 1.396 -1.232; O -1.358 2.174 -1.898; C 1.197 -0.510 -1.510; O 1.888 -0.815 -2.362; C 1.381 1.407 0.648; O 2.147 2.178 0.972; C 1.103 -2.735 3.739; C 0.762 -1.902 2.595; N 0.501 -1.246 1.690; H 2.133 -3.101 3.619; H 1.035 -2.135 4.659; H 0.410 -3.587 3.797"}}, {"species": "W(CO)4(NCMe)⁻", "spin": "doublet", "⟨S²⟩_in_ωB97M-V": 0.76, "spins_relaxed": ["doublet", "quartet"], "starts_relaxed": {"by the learned potential": 30, "by DFT": 7}, "in_ωB97X-D3(BJ)": {"parts": [{"part": "W", "count": 1, "Hirshfeld_charge_e": 0.12, "Hirshfeld_spin": 0.51}, {"part": "CO", "count": 1, "distances_Å": {"W–C": 2.04}, "Hirshfeld_charge_e": -0.09, "Hirshfeld_spin": 0.09}, {"part": "CO", "count": 1, "distances_Å": {"W–C": 2.026}, "Hirshfeld_charge_e": -0.15, "Hirshfeld_spin": 0.25}, {"part": "CO", "count": 2, "distances_Å": {"W–C": 2.044}, "Hirshfeld_charge_e": -0.07, "Hirshfeld_spin": 0.01}, {"part": "NCMe", "count": 1, "distances_Å": {"W–N": 3.366}, "Hirshfeld_charge_e": -0.74, "Hirshfeld_spin": 0.14}], "angles_degrees": {"C–W–C": [87, 91, 93, 174], "C–W–N": [89, 101, 173]}, "zero_point_energy_eV": 2.054, "atoms_Å": "W 0.000 0.000 0.000; C 0.102 2.036 0.091; O 0.162 3.183 0.189; C 0.002 0.213 -2.015; O 0.008 0.448 -3.150; C 2.037 -0.140 0.094; O 3.184 -0.195 0.166; C -2.041 0.055 0.102; O -3.187 0.107 0.179; C 0.018 0.367 2.254; C -0.105 -2.194 0.177; N -0.159 -3.350 0.277; H -0.850 0.922 2.647; H -0.023 -0.654 2.676; H 0.930 0.849 2.645"}}], "notes_on_the_results": {"doubts": ["ωB97M-V lies 0.47 eV outside the other functionals' range for e⁻ + W(CO)4(NCMe) → W(CO)3(NCMe)⁺ + CO + 2 e⁻ (and over 0.3 eV for 1 more threshold), so the main value is unsure. In smaller compounds of transition metals where it did so, CCSD(T) usually lay towards the others.", "In ωB97M-V, W(CO)4(NCMe) at the anion's structure is a mixture of spins (⟨S²⟩ is 0.25, against 0.00 for a pure singlet), and no energy is corrected for that."]}, "run_times": ["ωB97X-D3(BJ) relaxations of a neutral species, with its vibrations, and its single points in four functionals and with spin–orbit coupling, and its ions at that structure, its Hartree–Fock orbitals and its dipole in small fields, in PySCF (15 atoms): 3,086 s on 16 vCPUs (AMD EPYC).", "search over the ions' shapes, conformers and spins, with the learned potential OrbMol-v2, 4 runs (6 to 15 atoms): 21 to 129 s each on 4 vCPUs (AMD EPYC, Intel Xeon).", "ωB97X-D3(BJ) relaxations of a cation, with its vibrations, and its single points in four functionals and with spin–orbit coupling, in PySCF (15 atoms): 2,302 s on 16 vCPUs (AMD EPYC).", "ωB97X-D3(BJ) relaxations of an anion, with its vibrations, and its single points in four functionals and with spin–orbit coupling, in PySCF (15 atoms): 3,008 s on 16 vCPUs (AMD EPYC).", "ωB97X-D3(BJ) relaxations of a neutral species, with its vibrations, and its single points in four functionals and with spin–orbit coupling, and its ions at that structure, its Hartree–Fock orbitals and its dipole in small fields, in PySCF, 3 runs (9 to 15 atoms): 1,009 to 1,683 s each on 8 vCPUs (AMD EPYC, Intel Xeon).", "ωB97X-D3(BJ) relaxations of an anion, with its vibrations, and its single points in four functionals and with spin–orbit coupling, in PySCF, 4 runs (9 to 15 atoms): 1,036 to 2,426 s each on 8 vCPUs (AMD EPYC).", "ωB97X-D3(BJ) relaxations of an anion, with a single point in ωB97M-V, in PySCF, 2 runs (13 to 15 atoms): 484 to 544 s each on 8 vCPUs (AMD EPYC).", "search over shapes, conformers and spins, with the learned potential OrbMol-v2 (13 atoms): 64 s on 4 vCPUs (AMD EPYC).", "ωB97X-D3(BJ) relaxations of a cation, with its vibrations, and its single points in four functionals and with spin–orbit coupling, in PySCF, 2 runs (9 to 13 atoms): 1,341 to 2,378 s each on 8 vCPUs (AMD EPYC).", "ωB97X-D3(BJ) relaxations of a neutral species, with its vibrations, and its single points in four functionals and with spin–orbit coupling, and its ions at that structure, its Hartree–Fock orbitals and its dipole in small fields, in PySCF, 2 runs (2 to 6 atoms): 21 to 127 s each on 4 vCPUs (AMD EPYC).", "ωB97X-D3(BJ) relaxations of a cation, with its vibrations, and its single points in four functionals and with spin–orbit coupling, in PySCF, 2 runs (2 to 6 atoms): 26 to 126 s each on 4 vCPUs (AMD EPYC).", "ωB97X-D3(BJ) relaxations of an anion, in PySCF, 2 runs (2 to 6 atoms): 14 to 135 s each on 4 vCPUs (AMD EPYC).", "a repeat of a neutral's Hartree–Fock orbitals, in PySCF (15 atoms): 17 s on 16 vCPUs (Intel Xeon).", "a repeat of two charges' ωB97M-V single points, for the orbital between them, in PySCF (15 atoms): 101 s on 16 vCPUs (Intel Xeon)."]}